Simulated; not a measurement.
{"formula": "RhPt3Ge2", "space_group": "Pmc2_1", "property": "Bader charges", "method": {"name": "r²SCAN, with Bader's analysis of the density", "program": "our DFT code", "known_error": "In our tests on over 100 crystals, our DFT code's and VASP's mean charges of an element differed by 0.01 e in the median, and by about 0.3 e at most, in perchlorates, where our DFT code's match a calculation with all the electrons."}, "notes": ["Sites are numbered by element in the order of the structure's list, and are given only where an element's atoms differ by 0.05 e or more.", "A Bader charge is not an oxidation state: in a salt it's usually smaller, and in an alloy it also counts how the atoms share the space.", "Our own script averages the atoms' charges, and gives any maximum of the density on a bond between two like atoms of a non-metal or metalloid to those atoms.", "Electrons between the atoms, as in an electride, count as an atom's unless the density has a maximum there.", "The values leave out spin–orbit coupling."], "structure": {"cell": {"a": 3.96, "b": 7.695, "c": 5.947}, "sites": [["Rh", "2a", 0, 0.0726, 0], ["Pt", "2a", 0, 0.3263, 0.3882], ["Pt", "2b", 0.5, 0.1799, 0.6746], ["Pt", "2b", 0.5, 0.4181, 0.0694], ["Ge", "2a", 0, 0.3587, 0.8069], ["Ge", "2b", 0.5, 0.1285, 0.2643]], "relaxed_in": "r²SCAN", "starting_structure": "a calculated one from the Alexandria database"}, "values": {"mean_charges_e": {"Rh": -0.1, "Pt": -0.46, "Ge": 0.74}, "charges_of_unlike_sites_e": {"Pt1": -0.48, "Pt2": -0.56, "Pt3": -0.33, "Ge1": 0.77, "Ge2": 0.7}, "mean_basin_volumes_Å3": {"Rh": 15.7, "Pt": 17.4, "Ge": 11.3}}, "ground_state": {"method": "r²SCAN", "program": "our DFT code", "energy_above_hull_meV_per_atom": 69, "magnetic_order": "none"}, "run_times": {"this_property": ["Our DFT code, r²SCAN single point with Bader charges (12 atoms, 500 k-points): 23 s on 16 vCPUs (AMD EPYC)."]}}